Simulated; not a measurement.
{"formula": "Ca2MgTaO6", "space_group": "P2_1/c", "property": "relaxed structure and formation energy", "method": {"name": "r²SCAN", "program": "dft", "known_error": "On oxides and halides in our tests, it missed measured formation enthalpies by 0.07 eV per atom and volumes by 1% on average. Its competing phases and elements may have used any of our builds. Put on one zero, their energies agreed within 0.13 meV per atom in nine of ten, but about one magnetic run in fifty ended in another state."}, "notes": ["A learned potential took the relaxation's first steps, and DFT finished it. No distortion of lower symmetry was looked for, except any that an order of spins or orbitals brings, so the crystal may be unstable against one.", "The values with spin–orbit coupling rest on a further run, with no atom moved and the spins started along c. All the others leave it out.", "The hull is built from a list of measured and predicted phases of these elements, in the same method. Most of those were relaxed by a learned potential and then loosely by DFT, which in a few left the potential's cell as it was.", "In our tests the cohesive energies of 22 transition metals missed by 0.4 eV per atom on average, and a compound carries its elements' errors in proportion.", "The states at the Fermi level are averaged over about 0.1 eV.", "A label such as O1 counts that element's sites, in the structure's order.", "The formation energy is relative to fcc Ca, hcp Mg, bcc Ta and O₂ molecules.", "Our list of phases has no other structure of this formula, so none was compared.", "r²SCAN can give a metal moments that are too large, or that the real one lacks, and can choose the wrong order."], "caution": "Some of these results are doubtful; see the notes after them.", "structure": {"cell": {"a": 5.457, "b": 5.648, "c": 9.403, "beta": 124.41}, "sites": [["Ca", "4e", 0.2273, 0.0546, 0.7449], ["Mg", "2a", 0, 0, 0], ["Ta", "2d", 0.5, 0, 0.5], ["O", "4e", 0.1626, 0.1997, 0.4522], ["O", "4e", 0.2493, 0.7154, 0.4467], ["O", "4e", 0.353, 0.0292, 0.2546]], "relaxed_in": "r²SCAN", "before_relaxation": {"source": "a calculated one from the Alexandria database", "space_group": "P2_1/c", "cell": {"a": 5.515, "b": 5.695, "c": 9.529, "beta": 124.53}, "sites": [["Ca", "4e", 0.2302, 0.053, 0.7457], ["Mg", "2a", 0, 0, 0], ["Ta", "2d", 0.5, 0, 0.5], ["O", "4e", 0.1631, 0.1999, 0.4529], ["O", "4e", 0.2485, 0.715, 0.4451], ["O", "4e", 0.3542, 0.033, 0.2556]]}}, "values": {"formation_energy_eV_per_atom": -2.998, "energy_above_hull_meV_per_atom": 105, "cohesive_energy_eV_per_atom": 6.09, "band_gap_eV": 0.0, "states_at_fermi_level_per_eV_per_atom": 0.59, "unenhanced_sommerfeld_coefficient_mJ_per_K2_per_mol_of_atoms": 1.39, "density_g_per_cm3": 5.3, "volume_Å3_per_atom": 11.96, "magnetic_order": "ferromagnetic", "kind_of_order_is_decided_in_this_method": true, "net_moment_μB_per_formula_unit": 1.0, "formation_energy_with_spin_orbit_eV_per_atom": -2.997, "band_gap_with_spin_orbit_eV": 0.0, "states_at_fermi_level_with_spin_orbit_per_eV_per_atom": 0.6, "dimensions_of_bonding": 3, "is_polar": false, "nearest_neighbours_Å": {"Ta–O": 1.98, "Mg–O": 2.06, "Ca–O": 2.34}, "neighbours": {"Ca": "8 O at 2.34 to 2.83 Å [1 more O at 3.20 Å]", "Mg": "6 O (2 at 2.06, 2 at 2.08 and 2 at 2.09 Å) [MgO₆ octahedron]", "Ta": "6 O at 1.98 Å [TaO₆ octahedron]", "O1": "1 Ta at 1.98 Å, 1 Mg at 2.08 Å and 3 Ca (1 at 2.36, 1 at 2.57 and 1 at 2.70 Å)", "O2": "1 Ta at 1.98 Å, 1 Mg at 2.09 Å and 3 Ca (1 at 2.38, 1 at 2.53 and 1 at 2.83 Å)", "O3": "1 Ta at 1.98 Å, 1 Mg at 2.06 Å and 2 Ca at 2.34 and 2.44 Å"}, "shortest_distances_of_other_pairs_Å": {"Ca–Mg": 3.15, "Ca–Ta": 3.2, "Ca–Ca": 3.8, "Mg–Ta": 3.88}, "lowest_mixture_of_other_formulas": [{"formula": "Ca4Ta2O9", "space_group": "P2_1/c", "share_of_atoms": 0.75, "formation_energy_eV_per_atom": -3.342, "structure_is_from": "the Materials Project"}, {"formula": "MgO", "space_group": "Fm-3m", "share_of_atoms": 0.2, "formation_energy_eV_per_atom": -2.973, "structure_is_from": "the Materials Project"}, {"formula": "O2", "space_group": "C2/m", "share_of_atoms": 0.05, "formation_energy_eV_per_atom": -0.028, "structure_is_from": "the Materials Project"}], "energy_above_that_mixture_meV_per_atom": 105}, "notes_on_the_results": {"notes": ["Through its 8 O, Ca shares faces with 1 Mg and 1 Ta, edges with 4 Ca, 2 Mg and 2 Ta, and corners with 6 Ca, 1 Mg and 1 Ta. Through its 6 O, Mg shares faces with 2 Ca, edges with 4 Ca, and corners with 2 Ca and 6 Ta. Through its 6 O, Ta shares faces with 2 Ca, edges with 4 Ca, and corners with 2 Ca and 6 Mg.", "The crystal's carriers and moments are those of holes in its anions' p bands. A functional without exact exchange spreads such holes too far, and so can a hybrid on the same symmetric structure. A real crystal would probably trap them, on single anions or in bonds between two, and not be a magnetic metal."]}, "run_times": {"relaxation_and_ground_state": ["The learned potential PET-MAD, first guess at the structure, which DFT may not use (20 atoms): 11 s on 4 vCPUs (Intel Xeon).", "r²SCAN single point (20 atoms, 36 k-points, spin-polarised): 16 s on 4 vCPUs (AMD EPYC).", "r²SCAN single point, 21 runs: from 7 s (20 atoms, 120 k-points, light settings) to 58 s (40 atoms, 210 k-points, spin-polarised) on 16 vCPUs (AMD EPYC), summing to 7.4 min.", "r²SCAN relaxation (20 atoms, 160 k-points, spin-polarised, 6 steps): 28 s on 16 vCPUs (AMD EPYC).", "r²SCAN single point with band energies, 2 runs (20 atoms, 420 k-points, spin-polarised): 31 s (bands at 5 k-points) and 58 s (bands at 272 k-points) on 16 vCPUs (AMD EPYC).", "r²SCAN single point with density of states (20 atoms, 72 k-points, 576-point k-mesh for the density of states, spin-polarised): 29 s on 16 vCPUs (AMD EPYC).", "r²SCAN+SOC single point with density of states (20 atoms, 72 k-points, 576-point k-mesh for the density of states): 1.7 min on 16 vCPUs (AMD EPYC).", "Together these used 3.1 vCPU-hours."]}}